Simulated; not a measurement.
{"formula": "Ba2Sn3S8", "space_group": "C2/m", "property": "refractive index and optical absorption", "method": {"name": "r²SCAN+rVV10 by independent particles, moved to HSE06's gap, without excitons, local fields, phonons or spin–orbit coupling", "program": "dft", "known_error": "In our tests on 54 crystals with direct gaps over 1.2 eV, it missed the refractive index measured below the gap by 3% on average, while Abbe numbers were about a quarter too high, and absorption near the edge was often only half the measured."}, "notes": ["The onsets share the error of HSE06's gap. In our tests on 150 semiconductors to which it gave 1 to 4 eV, HSE06 missed the measured gap by 0.3 eV on average, and was up to about 1 eV too narrow in ionic ones.", "Coordinates of k are in the reciprocal axes of the conventional cell.", "The remaining notes are on the crystal's structure and ground state.", "The gap in r²SCAN+rVV10 is typically 20 to 30% too narrow, by our tests."], "values": {"refractive_index_at_long_wavelengths": 2.4, "electronic_permittivity": 5.74, "refractive_index_at_589_nm": 2.57, "refractive_index_at_589_nm_by_polarisation": {"at 7° from a": 2.52, "nearly perpendicular to the ab plane": 2.6, "along b": 2.6}, "birefringence_at_long_wavelengths": 0.057, "birefringence_at_589_nm": 0.082, "abbe_number": null, "onset_of_direct_absorption_at_1_per_μm_eV": 2.45, "onset_above_band_gap_eV": 0.5, "onset_of_direct_absorption_at_10_per_μm_eV": 3.11, "direct_absorption_at_589_nm_per_μm": 0, "efficiency_of_an_ideal_solar_cell_0.5_μm_thick_by_direct_absorption_percent": 10.6}, "structure": {"cell": {"a": 14.926, "b": 7.628, "c": 6.589, "beta": 108.4}, "sites": [["Ba", "4i", 0.2679, 0, 0.8303], ["Sn", "2a", 0, 0, 0], ["Sn", "4h", 0, 0.2596, 0.5], ["S", "4i", 0.1004, 0, 0.4006], ["S", "4i", 0.386, 0, 0.5208], ["S", "8j", 0.0977, 0.2309, 0.8912]], "relaxed_in": "r²SCAN+rVV10", "starting_structure": "a calculated one from the Alexandria database"}, "ground_state": {"method": "r²SCAN+rVV10", "program": "dft", "energy_above_hull_meV_per_atom": 75, "magnetic_order": "none"}, "notes_on_the_results": {"notes": ["Every transition is moved up by 0.68 eV, which makes the least direct gap 2.15 eV, as in HSE06. The band gap in HSE06 is 1.95 eV, and without phonons nothing is absorbed between the two.", "The transition across r²SCAN+rVV10's least direct gap, at the zone-boundary point k = (1, 0, −0.5), is forbidden or nearly so: its Kane energy 2|p|²/m is under 0.01 eV. The first transition at that point whose mean Kane energy is 1 eV or more lies 2.65 eV higher.", "Some polarisation reaches 1 per μm at 2.42 eV, and at 2.64 eV all of them do, a spread of 0.23 eV. The first polarisation lies at 8° from c and the last at 7° from a, 86° apart.", "Up to 9 eV, the mean ε₂, smoothed, has peaks of 3.6 at 3.8 eV and 11 at 6.5 eV.", "The mean index rises by 0.1893 from 656 to 486 nm, for an Abbe number of 8.3, which doesn't count, since the crystal absorbs at or near those wavelengths.", "Sunlight (AM1.5G) offers 15.8 mA/cm² above the band gap of 1.95 eV, of which a film 500 nm thick on a mirror, with no reflection at its front, absorbs 7.1 by direct transitions. With only the radiative loss of a perfect absorber with that gap, a film's efficiency would be 10.6%."]}, "run_times": {"this_property": ["HSE06 single point with band energies (13 atoms, 48 k-points, bands at 3 k-points): 30 s on 16 vCPUs (AMD EPYC).", "r²SCAN+rVV10 single point with independent-particle optics, 2 runs (13 atoms, 48 k-points): 31 s (1 k-point for the optics, 31 empty bands) and 9.1 min (74 empty bands) on 4 vCPUs (AMD EPYC).", "Together these used 46 vCPU-minutes."]}}